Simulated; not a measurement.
{"fragment": "SiHCl3", "formula": "SiHCl3", "covered_by": "PF3*, 6 in the cell, or 3.8 a nm²", "face": "PtSi(011)", "about": "Part of a network of reactions for the thermal atomic layer deposition of PtSi on itself. The slab was cut from the crystal at rev-vdW-DF2's lattice (a = 5.657, b = 3.626, c = 5.967 Å), and is 8.2 Å thick, with its lowest 50% of atoms held and Si outermost. In rev-vdW-DF2 it had the lowest surface energy of 37 endings of 9 low-index faces that aren't polar, each in its smallest cell, at chemical potentials midway between those of the film's equilibria with its two neighbouring solids. In rev-vdW-DF2's tests of this slab with Cl, CO and an adatom, a finer k-mesh than the energies' moved an energy of adsorption by up to 0.02 eV (1.4%), and more held layers by 0.11 eV (9.7%), where the percentages are of those energies' mean size.", "method": "Plane-wave PAW DFT in our DFT code. rev-vdW-DF2 made the structures and vibrations, from starts that learned potentials proposed, and r²SCAN+rVV10, optB88-vdW and RPBE are single points on those structures. optB88-vdW is close kin to rev-vdW-DF2, so their agreement shows little. RPBE has no dispersion, so it binds large fragments too weakly, to the slab and to each other. A star marks what is adsorbed. Energies are electronic, with no zero-point energy unless they say so. PET-MAD ran with D3 dispersion. The slab is Pt48Si48, with its lowest 48 atoms held, in a cell of 1.58 nm² by 27.5 Å, with a dipole correction. Its k-mesh is 2×2 shifted for structures and 2×2 shifted for energies, which are extrapolated from a Gaussian smearing of 0.2 eV. Each energy had a search for lower electronic states. rev-vdW-DF2's also tested for a magnet, and the other methods have spin only where it found one. In a bond or a structure the slab's atoms are marked (s) and the layer's (l), and z is from the slab's highest atom under the layer alone. Atoms count as bonded within 1.22 times the sum of their covalent radii plus 0.1 Å, and hollows of different stacking aren't told apart. Wavenumbers are with the slab held still, so by the reduced mass the stretch of a bond to one of its atoms is too low, by up to about half where that atom is much the lighter. The layer is held still too, so the stretch of a heavy atom's bond to one of its light atoms can be several times too low. The layer's copies are spectators, and whatever the equation names is added to them. Every structure has that same count, which stay whole on the slab but are arranged anew, and its energy is taken against the layer alone, as its own search arranged it, which needn't be the lowest way. What is added can squeeze the spectators into the rest of a small cell, which can cost more than on a wide face at this coverage. Only a metal atom that is added, bare or in a complex, may bond to spectators, and not if one of its ligands is their like. Any other bond to one counts as another species, and so as another step. Whether such a layer would form, or last at a process's temperature, isn't tested here.", "the_layer_alone_in_rev-vdW-DF2": {"copies_by_their_bonds": {"P to 2 Si": 2, "P to 1 Si": 2, "P to 1 Pt": 2}}, "known_errors": ["Against 9 binding energies of H, O and small molecules on Ru, Rh and Ir, derived from measurements, the mean absolute error was 0.33 eV (29% of the mean size) in rev-vdW-DF2, 0.49 (43%) in r²SCAN+rVV10, 0.33 (29%) in optB88-vdW and 0.29 (25%) in RPBE. In rev-vdW-DF2, all of them were too strong. RPBE's error is mostly that of NH₃ and two alkanes, which it binds too weakly or not at all. In rev-vdW-DF2, 7 differences between them of over 0.2 eV (0.61 on average) were 25% off, and 100% had the right sign. So rev-vdW-DF2 missed our pass mark (0.2 eV and 25%, with differences under 50% off and 85% right in sign). Trends between faces are barely tested. No measured case had a halogen, a precursor or a large ligand, or was on Mo or a compound.", "That check is of clean faces. Among spectators only two values were checked, water's binding among O on Ru and CO's barrier to burning among O on Rh (with 0.44 of a layer, against the measured 0.5), and the mean absolute error was 0.18 eV (20% of the mean size) in rev-vdW-DF2, 0.33 (37%) in r²SCAN+rVV10, 0.18 (21%) in optB88-vdW and 0.27 (30%) in RPBE. These are too few for a pass.", "A lower arrangement may exist. A fragment that is no step's reactant has seldom had such a start.", "Of 161 random states and tops on covered faces, a search twice as long from another seed found one lower by over 0.1 eV for 29 (18%), by 1.12 eV at most, and only a higher one for 25. It found one for 1 of the 2 that had none.", "In 14 random cases with no spin in the narrower cells, VASP's r²SCAN+rVV10 gave the saddles' heights over their two ends within 0.008 eV of this program's on average (1.0% of their mean size), and 0.04 eV at worst."], "search": "The learned potential PET-MAD relaxed 56 starts, and then 32 changes to the lowest. The starts brought the free molecule down onto the layer or into a hole in it, or took its poses from the clean face, so a lower form may lie behind a barrier. Some were set aside, as a spectator rose out of contact with the slab (6 starts); a spectator broke up (1 start). Another learned potential relaxed the lowest again. DFT relaxed 6 of the proposed structures. The given state is from one that was taken from the path of a step.", "reaction": "SiHCl3(g) → SiHCl3*", "its_energy_eV": {"covered": {"rev-vdW-DF2": -0.45, "r²SCAN+rVV10": -0.47, "optB88-vdW": -0.67, "RPBE": 0.69, "range": "1.36 eV, 239% of their mean size (0.22 eV without RPBE)", "signs": "differ, but only by RPBE's"}, "clean": {"rev-vdW-DF2": -0.37, "r²SCAN+rVV10": -0.42, "optB88-vdW": -0.49, "RPBE": 0.23}}, "rise_from_the_clean_face_eV": {"rev-vdW-DF2": -0.08, "r²SCAN+rVV10": -0.05, "optB88-vdW": -0.18, "RPBE": 0.46, "range": "0.64 eV, 332% of their mean size (0.13 eV without RPBE)", "signs": "differ, but only by RPBE's"}, "in_rev-vdW-DF2": {"bonded": "it lies clear of the slab", "bonded_on_the_clean_face": "no bond to the slab", "bonds_to_the_slab_Å": "none, and the nearest contact is 3.38 Å", "own_bonds_Å": {"Cl1–Si2": 2.05, "Si2–H3": 1.47, "Si2–Cl4": 2.06, "Si2–Cl5": 2.04}, "bader_charge_e": 0.01, "bader_charges_e": {"Cl1": -0.72, "Si2": 2.8, "H3": -0.62, "Cl4": -0.73, "Cl5": -0.72}, "work_function_eV": {"the_layer_alone": 5.01, "with_it": 5.23}, "wavenumbers_cm-1": "18 34 40 44 52 65 167 169 236 463 554 572 754 781 2239", "to_the_nearest_spectators_Å": ["Cl1–F(l) 3.23", "Cl1–F(l) 3.40", "Si2–F(l) 3.48"], "structure_Å": "Cl1 0.00 0.00 3.50; Si2 -0.85 -1.86 3.44; H3 -1.73 -1.98 2.26; Cl4 0.62 -3.29 3.29; Cl5 -1.89 -2.19 5.16; F(l) 3.02 -0.80 2.65; F(l) 0.21 3.19 2.35; F(l) -4.26 -1.48 2.88"}, "run_times": ["a search for a fragment's layers with the learned potential PET-MAD (144 atoms): 4,446 s on 16 vCPUs (AMD EPYC).", "anneals by molecular dynamics, and relaxations with a learned potential, and not DFT (120 atoms): 120 s on one shared H100.", "relaxations with a learned potential, and not DFT, 2 runs (120 to 125 atoms): 2 s each on one shared H100.", "rev-vdW-DF2 relaxation of a slab in our DFT code, 11 runs (120 to 125 atoms): 235 to 679 s each on 16 vCPUs (AMD EPYC, Intel Xeon).", "rev-vdW-DF2 single point on a slab in our DFT code, with a search for lower electronic states, 4 runs (120 to 125 atoms): 42 to 541 s each on 16 vCPUs (AMD EPYC, Intel Xeon).", "a search for a fragment's poses with the learned potential PET-MAD (101 atoms): 455 s on 16 vCPUs (AMD EPYC).", "a search for a fragment's poses among spectators with the learned potential PET-MAD (125 atoms): 759 s on 16 vCPUs (AMD EPYC).", "r²SCAN+rVV10 single point on a slab in our DFT code, with a search for lower electronic states, 2 runs (120 to 125 atoms): 319 to 362 s each on 16 vCPUs (Intel Xeon).", "optB88-vdW single point on a slab in our DFT code, with a search for lower electronic states, 2 runs (120 to 125 atoms): 82 to 180 s each on 16 vCPUs (Intel Xeon).", "RPBE single point on a slab in our DFT code, with a search for lower electronic states, 2 runs (120 to 125 atoms): 69 to 96 s each on 16 vCPUs (Intel Xeon).", "rev-vdW-DF2 force constants of an adsorbate by finite differences in our DFT code (125 atoms): 1,001 s on 16 vCPUs (Intel Xeon)."]}